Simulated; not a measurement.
{"series": "Ions by the loss of a monomer from the dimer of ZnX2, in the gas", "what_changes": "the ligand X", "about": "These values are gathered from the members' own records, and the series may have further members that aren't given here. A pair of members is compared in the methods that have both. The methods disagree on it if two put it in opposite orders, each by more than any stated margin, and it's otherwise too close to tell if one is within that margin. Signs are counted likewise. A percentage is null where the mean size is within the margin. Agreement between methods doesn't show that they're right.", "quantities": [{"quantity": "the threshold at 0 K of dissociative ionisation, in eV", "methods_and_checks": ["A threshold is the least energy that an electron has to bring for the parts at rest, with no barrier or resonance calculated, and a negative one means that the step gives out energy. Single points in PySCF, in a triple-zeta basis with diffuse functions (quadruple zeta for CCSD(T)), on ωB97X-D3(BJ) structures, with a shared spin–orbit shift and, unless the value is vertical, zero-point energy. A member may never have been made. Each ion has the lowest form that any start reached. Other isomers weren't searched for, and may lie lower. The check that follows covers only the members that are marked as within it. On 16 measured thresholds of dissociative ionisation (of halomethanes, three hydrides and three carbonyls), ωB97M-V is off by a mean of 0.25 eV (2.1%), which passes the limit of 3% that was set beforehand, as do its trends."], "members": [{"member": "e⁻ + [ZnF2]2 → ZnF2⁺ + ZnF2 + 2 e⁻ (X = F)", "ωB97M-V": 14.96, "PBE0-D3(BJ)": 14.43, "r²SCAN-D4": 14.11, "B2GP-PLYP-D3(BJ)": 15.03}, {"member": "e⁻ + [ZnCl2]2 → ZnCl2⁺ + ZnCl2 + 2 e⁻ (X = Cl)", "ωB97M-V": 12.62, "PBE0-D3(BJ)": 12.36, "r²SCAN-D4": 12.2, "B2GP-PLYP-D3(BJ)": 12.63}, {"member": "e⁻ + [ZnBr2]2 → ZnBr2⁺ + ZnBr2 + 2 e⁻ (X = Br)", "ωB97M-V": 11.61, "PBE0-D3(BJ)": 11.45, "r²SCAN-D4": 11.31, "B2GP-PLYP-D3(BJ)": 11.69}], "agreement": {"margin": 0.05, "all methods": {"on_each_member's_sign": {"agree": 3, "disagree": 0}, "on_each_pair's_order": {"agree": 3, "disagree": 0}}, "PBE0-D3(BJ) against ωB97M-V": {"on_each_member's_sign": {"agree": 3, "disagree": 0}, "on_each_pair's_order": {"agree": 3, "disagree": 0}, "mean_difference": -0.317, "mean_absolute_difference_as_percent_of_the_mean_size": 2.4, "mean_absolute_difference_in_changes_between_members_as_percent_of_their_mean_size": 11.0}, "r²SCAN-D4 against ωB97M-V": {"on_each_member's_sign": {"agree": 3, "disagree": 0}, "on_each_pair's_order": {"agree": 3, "disagree": 0}, "mean_difference": -0.523, "mean_absolute_difference_as_percent_of_the_mean_size": 4.0, "mean_absolute_difference_in_changes_between_members_as_percent_of_their_mean_size": 16.4}, "B2GP-PLYP-D3(BJ) against ωB97M-V": {"on_each_member's_sign": {"agree": 3, "disagree": 0}, "on_each_pair's_order": {"agree": 3, "disagree": 0}, "mean_difference": 0.0533, "mean_absolute_difference_as_percent_of_the_mean_size": 0.4, "mean_absolute_difference_in_changes_between_members_as_percent_of_their_mean_size": 2.1}}}, {"quantity": "the threshold at 0 K of dissociative attachment, with the electron on what remains, in eV", "methods_and_checks": ["A threshold is the least energy that an electron has to bring for the parts at rest, with no barrier or resonance calculated, and a negative one means that the step gives out energy. Single points in PySCF, in a triple-zeta basis with diffuse functions (quadruple zeta for CCSD(T)), on ωB97X-D3(BJ) structures, with a shared spin–orbit shift and, unless the value is vertical, zero-point energy. A member may never have been made. Each ion has the lowest form that any start reached. Other isomers weren't searched for, and may lie lower. Thresholds of attachment aren't checked against measurements."], "members": [{"member": "e⁻ + [ZnF2]2 → ZnF2⁻ + ZnF2 (X = F)", "ωB97M-V": 0.4, "PBE0-D3(BJ)": 0.29, "r²SCAN-D4": 0.31, "B2GP-PLYP-D3(BJ)": 0.42}, {"member": "e⁻ + [ZnCl2]2 → ZnCl2⁻ + ZnCl2 (X = Cl)", "ωB97M-V": -0.21, "PBE0-D3(BJ)": -0.22, "r²SCAN-D4": -0.25, "B2GP-PLYP-D3(BJ)": -0.15}, {"member": "e⁻ + [ZnBr2]2 → ZnBr2⁻ + ZnBr2 (X = Br)", "ωB97M-V": -0.34, "PBE0-D3(BJ)": -0.33, "r²SCAN-D4": -0.39, "B2GP-PLYP-D3(BJ)": -0.25}], "agreement": {"margin": 0.05, "all methods": {"on_each_member's_sign": {"agree": 3, "disagree": 0}, "on_each_pair's_order": {"agree": 3, "disagree": 0}}, "PBE0-D3(BJ) against ωB97M-V": {"on_each_member's_sign": {"agree": 3, "disagree": 0}, "on_each_pair's_order": {"agree": 3, "disagree": 0}, "mean_difference": -0.0367, "mean_absolute_difference_as_percent_of_the_mean_size": 13.7, "mean_absolute_difference_in_changes_between_members_as_percent_of_their_mean_size": 16.2}, "r²SCAN-D4 against ωB97M-V": {"on_each_member's_sign": {"agree": 3, "disagree": 0}, "on_each_pair's_order": {"agree": 3, "disagree": 0}, "mean_difference": -0.06, "mean_absolute_difference_as_percent_of_the_mean_size": 18.9, "mean_absolute_difference_in_changes_between_members_as_percent_of_their_mean_size": 6.8}, "B2GP-PLYP-D3(BJ) against ωB97M-V": {"on_each_member's_sign": {"agree": 3, "disagree": 0}, "on_each_pair's_order": {"agree": 3, "disagree": 0}, "mean_difference": 0.0567, "mean_absolute_difference_as_percent_of_the_mean_size": 17.9, "mean_absolute_difference_in_changes_between_members_as_percent_of_their_mean_size": 9.5}}}]}